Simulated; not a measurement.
{"formula": "MgZnSe2", "space_group": "Pmn2_1", "property": "point defect", "of": {"defect": "Zn on Mg's site"}, "method": {"name": "r²SCAN+rVV10 supercell at one k-point, searched from several starting structures in PBEsol, corrected for its size, and set against HSE06's band edges", "program": "VASP 6.6.1, with our DFT code for the band edges and the permittivity, and pydefect 0.10.1 for the correction", "known_error": "This sort of defect wasn't checked systematically, but donors' levels deeper than 0.1 eV were 0.4 eV from measured ones on average, and anion vacancies' 0.6 eV; formation energies were 0.5 eV off for Schottky and Frenkel pairs, nearly all in halides, and a like calculation of neutral oxygen vacancies was 0.8 eV off."}, "notes": ["Charges from +2 to −2 were calculated, in a supercell of 48 atoms whose images lie 9.8 Å apart. There, at one mean-value k-point, away from Γ, VASP relaxed 16 defect structures with PBEsol, and then, with r²SCAN+rVV10, the best at each charge that the defect held. A relaxation stops, often at its first step in the second functional, once it is predicted to gain under 4 meV more in the first or 8 meV in the second, and that gain is counted. One that runs out of steps may have up to 50 meV left. The size correction (after Kumagai and Oba) uses a static permittivity of 7.6 to 8.2 by axis.", "An electron that might trap itself beside it wasn't sought. Only the nearest neighbours are listed, so longer bonds may be left out. HSE06 often makes so wide a gap too narrow, by a few tenths of an eV or, in the widest, by over 2 eV, so levels may lie further from one edge or both than is given, and one just inside the true gap may be missed. The edges' error also passes into the formation energies of charged states, and of those with a shallow or localised carrier.", "The remaining notes are on the crystal's structure and ground state.", "The gap in r²SCAN+rVV10 is typically 20 to 30% too narrow, by our tests."], "caution": "Some of these results are doubtful; see the notes after them.", "structure": {"cell": {"a": 4.079, "b": 7.131, "c": 6.657}, "sites": [["Mg", "2a", 0, 0.0864, 0], ["Zn", "2a", 0, 0.4209, 0.499], ["Se", "2a", 0, 0.0958, 0.6168], ["Se", "2a", 0, 0.4262, 0.129]], "relaxed_in": "r²SCAN+rVV10", "starting_structure": "a calculated one from the Alexandria database"}, "values": {"host_band_gap_eV": 3.01, "stable_charges": [0], "transition_levels": [], "formation_energy_with_fermi_level_at_valence_band_top_eV": {"0": 0.0}, "formation_energy_with_fermi_level_in_mid_gap_eV": 0.0, "growth_for_these_energies": {"favours_the_defect": "most", "chemical_potentials_from_elements_at_0_K_eV": {"Zn": 0.0, "Mg": -1.29}, "in_equilibrium_with": ["the phases into which the crystal would decompose, in its place", "solid MgSe from the Materials Project", "solid ZnSe from the Materials Project"]}}, "ground_state": {"method": "r²SCAN+rVV10", "program": "our DFT code", "energy_above_hull_meV_per_atom": 27, "magnetic_order": "none"}, "notes_on_the_results": {"notes": ["Aligned by the mean electrostatic potential, HSE06's valence-band top lies 0.34 eV below r²SCAN+rVV10's, and its conduction-band bottom 0.18 eV above r²SCAN+rVV10's, whose gap is 2.50 eV with the supercell's settings. Unless it is said below, a deep level stays put while those edges move, so its depth changes by that edge's shift.", "The defect is neutral at every Fermi level, with no level in the gap.", "At a charge of 0, it has 4 Se at 2.45 Å, where Mg had 4 Se at 2.54 to 2.57 Å.", "These energies put the crystal 27 meV per atom above its competing phases of other formulas, which is within the functional's error, so it is taken as level with them, which narrows the chemical potentials' range or fixes them.", "With the Fermi level at the valence-band top, the formation energy is 1.06 eV at a charge of +2. By these runs that charge is never stable, and in a larger cell the defect may not keep it.", "Another form of this crystal is 3 meV per atom lower, so this one may be unstable to a distortion that this supercell can't hold."]}, "run_times": {"this_property": ["Our DFT code, r²SCAN single point, 2 runs (8 atoms): 9 s (54 k-points) and 15 s (192 k-points) on 4 vCPUs (AMD EPYC).", "Our DFT code, r²SCAN single point with band energies, 3 runs (8 atoms): from 8 s (54 k-points, bands at 4 k-points) to 15 s (108 k-points, bands at 4 k-points) on 4 vCPUs (AMD EPYC), summing to 37 s.", "Our DFT code, HSE06 single point (8 atoms, 54 k-points): 28 s on 16 vCPUs (AMD EPYC).", "Our DFT code, r²SCAN DFPT Γ-point phonons, permittivity and Born charges with their ground state (8 atoms, 90 k-points, further k-points of its own for the field's response): 63 s on 16 vCPUs (AMD EPYC).", "pydefect, finite-size charge corrections, 17 runs: 2 to 3 s each on 4 vCPUs (AMD EPYC), summing to 37 s.", "Its runs, timed or not, include those on the perfect crystal, and any on an element, but not those behind its hull of competing phases."]}}